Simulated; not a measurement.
{"formula": "Ca2Pd2Sn", "space_group": "C2/c", "property": "orbital make-up of the electronic states", "method": {"name": "r²SCAN, with Löwdin's projections of the states", "program": "our DFT code", "known_error": "In our tests on 61 crystals, our DFT code and VASP agreed within 0.05 eV on a centre and 1 point on a share nine times in ten, but another choice of orbitals often changes a share by 10 to 60% of itself, and typically moves a centre by 0.1 eV, or by 0.3 for an early metal's d and 0.7 for a metal's p."}, "notes": ["Our DFT code projects the states on free atoms' orbitals, made orthogonal by Löwdin's method, and our own script averages over energy, so counts and shares are approximate.", "A shell's centre is the mean energy of the middle 80% of its filled states, over all its element's atoms, and its marks are the means around their 10% and 90% points. Its count includes its share of the bonds, so a formally empty shell has one too.", "Energies are from the Fermi level, and states are counted down to −12 eV, or −17 for Sn 5s and Sn 5p. A shell may have gaps between its marks, so its centre is a mean and needn't be a level. Weight in a distant band can pull a mark far out, and the centre too.", "Densities of states are of both spins, and are converged to about 5%, except beside narrow peaks and in dips. Those at the Fermi level are averaged over about 0.1 eV, so beside a steep edge they take in its tail.", "The rest of the states lies in shells that aren't named, such as most elements' outer s, or in no orbital, as between the atoms. Most metals' empty p shells aren't projected on, so their neighbours' counts and shares take in part of that weight.", "The empty d shell of Ca is projected on for the shares, and not for the counts.", "The d shell of Ca is wide enough to take in part of the neighbours' states, so its weight at the Fermi level can be too high.", "These states are calculated without spin–orbit coupling, which would split Sn 5p."], "caution": "The crystal's structure or ground state is in some doubt; see the notes after the results.", "structure": {"cell": {"a": 10.001, "b": 5.687, "c": 8.258, "beta": 103.51}, "sites": [["Ca", "8f", 0.15, 0.1465, 0.1497], ["Pd", "8f", 0.131, 0.3654, 0.4973], ["Sn", "4e", 0, 0.6527, 0.25]], "relaxed_in": "r²SCAN", "starting_structure": "a calculated one, made by putting other elements into a structure from the Materials Project or the Crystallography Open Database and relaxing it with the learned potential PET-OMat"}, "values": {"filled_shells": {"Pd 4d": {"electrons_per_atom": 9.5, "centre_eV": -3.1, "lower_mark_eV": -4.2, "upper_mark_eV": -2.0}, "Sn 5s": {"electrons_per_atom": 1.6, "centre_eV": -7.55, "lower_mark_eV": -8.6, "upper_mark_eV": -2.0}, "Sn 5p": {"electrons_per_atom": 3.5, "centre_eV": -2.61, "lower_mark_eV": -4.6, "upper_mark_eV": -0.4}}, "states_at_the_fermi_level_per_eV_per_atom": 0.63, "mean_states_per_eV_per_atom_in_ranges_from_the_fermi_level": {"−1.5 to 0 eV": 0.42, "−0.3 to 0 eV": 0.52, "0 to 0.3 eV": 0.6, "0 to 1.5 eV": 0.46}, "shares_at_the_fermi_level_percent": {"Sn 5p": 34, "Ca 3d": 26, "Pd 4d": 21, "Sn 5s": 1, "the rest": 18}, "states_at_the_fermi_level_per_eV_per_atom_of_its_element": {"Ca 3d": 0.41, "Pd 4d": 0.33, "Sn 5s": 0.034, "Sn 5p": 1.06}}, "ground_state": {"method": "r²SCAN", "program": "our DFT code", "energy_above_hull_meV_per_atom": 0, "magnetic_order": "none"}, "notes_on_the_results": {"notes": ["Within 1.5 eV of the Fermi level the density of states, per eV and atom and averaged over about 0.1 eV, is highest (0.65) at +0.05 eV. It stays above half of that from −0.33 to +0.47 eV. Within 1.5 eV of the Fermi level it is lowest (0.21) at −0.50 eV.", "The remaining notes are on the crystal's structure and ground state.", "Learned potentials relaxed some other structures of this formula and put them higher, and DFT didn't calculate them, so one may still be lower."]}, "run_times": {"this_property": ["Our DFT code, r²SCAN single point with density of states, 2 runs (10 atoms, 245 k-points, 1,568-point k-mesh for the density of states): 43 s each on 16 vCPUs (AMD EPYC).", "Of these, the runs added for the analysis of the shells (methods run: r²SCAN) used 11 vCPU-minutes.", "Of these, the runs added for the analysis of the Fermi level (methods run: r²SCAN) used 11 vCPU-minutes.", "A calculation may also rest on runs that weren't added for it."]}}